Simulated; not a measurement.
{"formula": "Ba4Nb2WO12", "space_group": "R3m", "property": "piezoelectric response", "method": {"name": "r²SCAN, from the Berry phases and stresses of strained cells, the Born charges and the vibrations at Γ, at 0 K", "program": "dft", "known_error": "In our tests of r²SCAN on three crystals like wurtzite, d₃₃ was 2 to 20% from the measured one, and a soft crystal's coefficients, or those whose electrons' and atoms' parts largely cancel, can be much further off."}, "notes": ["The coefficients are the independent ones of one domain, in Voigt's notation, with x along a and y in the plane of a and b. e is for a held strain, and d for a free crystal. Both change sign in the inverted crystal.", "The values leave out spin–orbit coupling.", "The remaining notes are on the crystal's structure and ground state.", "In a wide-gap oxide of Ti, V, Nb, Ta, Mo or W, the gap in r²SCAN is typically 0 to 15% below the measured edge of absorption, by our tests."], "caution": "Some of these results are doubtful; see the notes after them.", "structure": {"cell": {"a": 5.785, "c": 28.143}, "sites": [["Ba", "3a", 0, 0, 0], ["Ba", "3a", 0, 0, 0.1532], ["Ba", "3a", 0, 0, 0.4232], ["Ba", "3a", 0, 0, 0.5792], ["Nb", "3a", 0, 0, 0.2898], ["Nb", "3a", 0, 0, 0.7127], ["W", "3a", 0, 0, 0.8678], ["O", "9b", 0.1631, 0.8369, 0.3277], ["O", "9b", 0.1637, 0.8363, 0.7428], ["O", "9b", 0.1645, 0.8355, 0.9141], ["O", "9b", 0.1753, 0.8247, 0.503]], "relaxed_in": "r²SCAN", "starting_structure": "a calculated one from the Materials Project"}, "values": {"largest_longitudinal_e_C_per_m2": null, "largest_longitudinal_d_pC_per_N": null, "largest_shear_d_pC_per_N": null, "size_of_hydrostatic_d_pC_per_N": null, "largest_longitudinal_g_mV_m_per_N": null, "largest_thickness_coupling_k2_percent": null, "largest_shear_thickness_coupling_k2_percent": null, "largest_clamped_film_e31f_C_per_m2": null, "largest_harvesting_figure_GPa": null, "e_C_per_m2": null, "d_pC_per_N": null}, "ground_state": {"method": "r²SCAN", "program": "dft", "energy_above_hull_meV_per_atom": 0, "magnetic_order": "none"}, "notes_on_the_results": {"notes": ["The numbers that follow are only as calculated, and are too unsure to count as results. A small error in the forces would change the coefficients e by more than a quarter, mostly through the vibration at 61 cm⁻¹. That vibration's kinetic energy is 68% O and 27% Ba.", "Piezoelectric stress coefficients, with x along a and y in the plane of a and b: e₁₅ = −0.40, e₂₂ = 1.29, e₃₁ = 0.05 and e₃₃ = 0.19 C/m². Strain coefficients, for a free crystal, as calculated but too unsure to count: d₁₅ = −3.1, d₂₂ = 8.0, d₃₁ = −0.1 and d₃₃ = 1.1 pC/N.", "Elastic constants, with the atoms free and no field: C₁₁ = 233, C₁₂ = 78.3, C₁₃ = 66.9, C₃₃ = 183, C₄₄ = 50.3 and C₁₄ = 15.3 GPa.", "The longitudinal e is largest in size along (x, y, z) = (0.00, −0.98, 0.18), at −1.36 C/m². Of that, +0.04 comes from the electrons with the atoms held, and −1.40 from the atoms' shifts, to which the vibration at 61 cm⁻¹ (68% O and 27% Ba, by kinetic energy) gives −1.27.", "A plate's most nearly longitudinal thickness vibration has a coupling k² of up to 0.5%, with the plate's normal along (x, y, z) = (0.00, −0.97, 0.25). Along it, the static permittivity with the cell held is 185, and the stiffness against stretching is 239 GPa. A shear thickness vibration's k² is too unsure to count as a result, since a small error in the forces would change it by more than a quarter.", "In a film that its substrate holds in the plane, the transverse coefficient e₃₁,f, which is the charge on its faces for a stretch in the plane, is up to 1.64 C/m² in size, with the film's normal along (x, y, z) = (0.00, −0.98, 0.20). With that normal, e₃₁,f is +1.64 C/m² for a stretch along (x, y, z) = (1.00, 0.00, 0.00), against +0.52 for one across that. Of the +1.64, −0.09 comes from the electrons with the atoms held, and +1.73 from the atoms' shifts, to which the vibration at 61 cm⁻¹ (68% O and 27% Ba, by kinetic energy) gives +1.31. The harvesting figure e₃₁,f²/ε is up to 1.6 GPa, with the normal along (x, y, z) = (0.00, −0.94, 0.35), where e₃₁,f is 1.60 C/m² in size and the film's relative permittivity is 176.", "The strain coefficients d are too unsure to count one by one, since together they would change by more than a quarter with C₁₁, C₂₂, … C₆₆ each 1 GPa stiffer and the vibrations stiffer by their likely error. Most of that change comes from the vibrations, the lowest of which is at 61 cm⁻¹. The largest longitudinal d is less sensitive, and is 8.2 pC/N in size, with the field along (x, y, z) = (0.00, −0.99, 0.13). A plate's largest voltage coefficient g is less sensitive, and is 5.6 mV m/N in size, with the field along c. The largest shear coefficient is less sensitive, and is 16.4 pC/N in size, with the field along a. The hydrostatic coefficient, which is the polarisation that an equal pressure on all sides gives, is less sensitive, and is 0.9 pC/N in size. For a field along the polar axis, in whichever sense gives the larger result, the least of the three principal strain coefficients is −0.1 pC/N. That is no further from zero than its error of 0.8 pC/N, so its sign isn't settled.", "Those oversensitive figures came out as follows: the shear k² 1.2%."]}, "run_times": {"this_property": ["r²SCAN DFPT Γ-point phonons, permittivity and Born charges with their ground state (19 atoms, 32 k-points, further k-points of its own for the field's response): 35 s on 16 vCPUs (AMD EPYC).", "r²SCAN DFPT Γ-point phonons with their ground state (19 atoms, 196 k-points): 1.9 min on 16 vCPUs (AMD EPYC).", "r²SCAN single point with Berry-phase polarisation (19 atoms, 5×5×5 k-mesh): 20 s on 4 vCPUs (AMD EPYC).", "r²SCAN single point with Berry-phase polarisation, 4 runs (19 atoms, 5×5×5 k-mesh): 10 to 13 s each on 16 vCPUs (AMD EPYC), summing to 47 s.", "Together these used 54 vCPU-minutes."]}}